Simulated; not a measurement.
{"fragment": "HCOOH", "formula": "CH2O2", "face": "Mo(111)", "about": "Part of a network of reactions for the thermal atomic layer deposition of Mo on itself. The slab was cut from the crystal at rev-vdW-DF2's lattice (a = 3.149 Å), and is 9.7 Å thick, with its lowest 50% of atoms held. In rev-vdW-DF2 its surface energy is 8% above that of the lowest face that was tried, (110). In rev-vdW-DF2's tests of this slab with Cl, CO and an adatom, a finer k-mesh than the energies' moved an energy of adsorption by up to 0.03 eV (1.5%), a wider cell (where the site was the same) by 0.010 eV (0.6%), and more held layers by 0.06 eV (3.7%), where the percentages are of those energies' mean size.", "method": "Plane-wave PAW DFT. rev-vdW-DF2 made the structures and vibrations, from starts that learned potentials proposed, and r²SCAN+rVV10, optB88-vdW and RPBE are single points on those structures. optB88-vdW is close kin to rev-vdW-DF2, so their agreement shows little, and RPBE has no dispersion, so it binds large fragments too weakly. A star marks what is adsorbed. Each fragment is alone in its cell on a clean face, where a film that grows is crowded and rough. Energies are electronic, with no zero-point energy unless they say so. The slab is Mo84, with its lowest 42 atoms held, in a cell of 1.20 nm² by 25 Å, with a dipole correction. Its k-mesh is 2×2 shifted for structures and 3×3 shifted for energies, which are extrapolated from a Gaussian smearing of 0.2 eV. Each energy had a search for lower electronic states. rev-vdW-DF2's also tested for a magnet, and the other methods have spin only where it found one. Free molecules and solids were relaxed in rev-vdW-DF2 too, in cells and meshes of their own, and each method has one cutoff for them and the slab. Atoms count as bonded within 1.22 times the sum of their covalent radii plus 0.1 Å, and hollows of different stacking aren't told apart. Wavenumbers are with the slab held still, so by the reduced mass the stretch of a bond to one of its atoms is too low, by up to about half where that atom is much the lighter.", "search": "The learned potential PET-MAD relaxed 112 starts, which were made by docking it at random sites. It then tried 64 changes to the lowest. Another learned potential relaxed 144 more starts. DFT relaxed 5 of the proposed structures.", "known_errors": ["Against 9 binding energies of H, O and small molecules on Ru, Rh and Ir, derived from measurements, the mean absolute error was 0.33 eV (29% of the mean size) in rev-vdW-DF2, 0.49 (43%) in r²SCAN+rVV10, 0.33 (29%) in optB88-vdW and 0.29 (25%) in RPBE. In rev-vdW-DF2, all of them were too strong. RPBE's error is mostly that of NH₃ and two alkanes, which it binds too weakly or not at all. In rev-vdW-DF2, 7 differences between them of over 0.2 eV (0.61 on average) were 25% off, and 100% had the right sign. So rev-vdW-DF2 missed our pass mark (0.2 eV and 25%, with differences under 50% off and 85% right in sign). Trends between faces are barely tested. No measured case had a halogen, a precursor or a large ligand, or was on Mo or a compound.", "A random 75 early fragments were searched again, about three times as hard and from another seed. In rev-vdW-DF2 that found a state over 0.1 eV lower (3% of a mean formation energy) in 6 of them, by at most 0.8 eV. The larger ones among them had had about 50 to 65 starts on PET-MAD, where later ones have 112."], "first_starts_that_became_something_else_on_PET-MAD": {"HCO* + OH*": 4, "COOH* + H*": 1, "CO* + OH* + H*": 1}, "adsorption_energy_eV": {"reaction": "HCOOH(g) → HCOOH*", "rev-vdW-DF2": -1.72, "r²SCAN+rVV10": -1.97, "optB88-vdW": -1.77, "RPBE": -0.9, "range": "1.07 eV, 67% of their mean size (0.25 eV without RPBE)", "signs": "agree"}, "formation_energy_eV": {"reaction": "2 H2O(g) + CH4(g) → HCOOH* + 3 H2(g)", "rev-vdW-DF2": 0.25, "r²SCAN+rVV10": 0.28, "optB88-vdW": 0.14, "RPBE": 1.23, "range": "1.09 eV, 229% of their mean size (0.14 eV without RPBE)", "signs": "agree"}, "desorption": {"about": "Whole, by detailed balance with an ideal gas, assuming that every collision sticks with no barrier, on 15 sites a nm². It may react sooner. The adsorbate's atoms vibrate harmonically on a rigid slab, with imaginary modes and those under 50 cm⁻¹ raised to that, which understates the entropy of what is loosely bound.", "°C": [200, 300, 400], "rev-vdW-DF2_zero_point_change_on_adsorbing_eV": -0.03, "free_energy_of_adsorption_at_10_Pa_eV": {"rev-vdW-DF2": [-0.48, -0.22, 0.04], "r²SCAN+rVV10": [-0.73, -0.47, -0.21], "optB88-vdW": [-0.52, -0.27, -0.01], "RPBE": [0.34, 0.6, 0.86]}, "log10_rate_constant_per_s": {"rev-vdW-DF2": [-1.0, 2.1, 4.3], "r²SCAN+rVV10": [-3.7, -0.1, 2.4], "optB88-vdW": [-1.5, 1.7, 3.9], "RPBE": [7.7, 9.3, 10.4], "range": [11.4, 9.4, 8.0], "range_without_RPBE": [2.7, 2.2, 1.9]}}, "in_rev-vdW-DF2": {"bonded": "O to 1 Mo (×2); C to 2 Mo", "bonds_to_the_slab_Å": {"O1–Mo(s)": [1.98], "C2–Mo(s)": [2.25, 2.66], "O4–Mo(s)": [2.2]}, "own_bonds_Å": {"O1–C2": 1.37, "C2–H3": 1.12, "C2–O4": 1.52, "O4–H5": 0.98}, "bader_charge_e": -0.97, "bader_charges_e": {"O1": -1.09, "C2": 0.6, "H3": 0.0, "O4": -1.06, "H5": 0.57}, "work_function_eV": {"clean": 4.27, "with_it": 4.22}, "d_band_centre_of_the_bonded_atoms_when_clean_eV": -0.13, "largest_move_of_a_slab_atom_Å": 0.15, "wavenumbers_cm-1": "72 137 149 306 369 398 414 534 681 951 1148 1157 1227 2751 3551", "poses_and_their_eV_above_it_on_the_structures_mesh": [["O to 1 Mo (×2); C to 2 Mo", 0.0], ["O to 2 Mo; C to 2 Mo; O to 1 Mo", 0.18], ["O to 2 Mo; C to 2 Mo; O to 1 Mo", 0.33]], "structure_Å": "O1 0.00 0.00 1.88; C2 -0.53 1.21 1.52; H3 -1.43 1.43 2.14; O4 0.44 2.31 1.93; H5 1.15 1.85 2.43; Mo(s) 0.18 -0.96 0.15; Mo(s) -0.68 1.43 -0.72; Mo(s) 1.04 3.37 0.10"}, "run_times": ["a search for a fragment's poses with the learned potential PET-MAD (89 atoms): 420 s on 16 vCPUs (AMD EPYC).", "relaxations with a learned potential, and not DFT (89 atoms): 20 s on one shared H100.", "rev-vdW-DF2 relaxation of a slab, 6 runs (84 to 89 atoms): 71 to 361 s each on 16 vCPUs (AMD EPYC, Intel Xeon).", "rev-vdW-DF2 single point on a slab, with a search for lower electronic states, 3 runs (84 to 89 atoms): 55 to 929 s each on 16 vCPUs (AMD EPYC, Intel Xeon).", "r²SCAN+rVV10 single point on a slab, with a search for lower electronic states, 2 runs (84 to 89 atoms): 183 to 405 s each on 16 vCPUs (AMD EPYC, Intel Xeon).", "optB88-vdW single point on a slab, with a search for lower electronic states, 2 runs (84 to 89 atoms): 81 to 261 s each on 16 vCPUs (Intel Xeon).", "RPBE single point on a slab, with a search for lower electronic states, 2 runs (84 to 89 atoms): 93 to 168 s each on 16 vCPUs (AMD EPYC, Intel Xeon).", "rev-vdW-DF2 force constants of an adsorbate by finite differences in the DFT code (89 atoms): 546 s on 16 vCPUs (AMD EPYC)."]}